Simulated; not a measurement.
{"formula": "Ag2(NH3)4SO4", "space_group": "P-42_1c", "property": "lattice thermal conductivity", "of": {"temperature_K": 600}, "method": {"name": "the phonons' Boltzmann equation with three-phonon, four-phonon and isotope scattering, and wave-like tunnelling between branches, on forces from r²SCAN+rVV10", "program": "The DFT code, phono3py 4.13 and FourPhonon 1.3, with our own scripts for the force constants", "known_error": "In our tests near 300 K, some in PBEsol, crystals that were too anharmonic for this method or had imaginary modes came out at 0.3 to 4 times the measured value."}, "notes": ["Wavevectors q are in the reciprocal axes of the conventional cell.", "The remaining notes are on the crystal's structure and ground state.", "r²SCAN+rVV10 puts Cu's and Ag's filled d levels too high, so such a compound's gap is typically 0.6 to 1.1 eV too narrow, and can close."], "caution": "Some of these results are doubtful; see the notes after them.", "structure": {"cell": {"a": 8.359, "c": 6.253}, "sites": [["Ag", "4d", 0, 0.5, 0.0097], ["O", "8e", 0.0595, 0.1327, 0.1361], ["N", "8e", 0.1129, 0.7256, 0.4924], ["H", "8e", 0.0659, 0.7869, 0.3653], ["H", "8e", 0.1021, 0.7952, 0.626], ["H", "8e", 0.2322, 0.7072, 0.4645], ["S", "2a", 0, 0, 0]], "relaxed_in": "r²SCAN+rVV10", "starting_structure": "a measured one from the Crystallography Open Database"}, "values": {"conductivity_W_per_m_K": null}, "ground_state": {"method": "r²SCAN+rVV10", "program": "dft", "energy_above_hull_meV_per_atom": 43, "magnetic_order": "none"}, "notes_on_the_results": {"notes": ["The conductivity isn't settled, since the calculation gives its phonons a mean width of 46.3% of their frequencies, counting none as over 100%, which is too wide for the method, whose limit is 8%. That width may be the method's error, since the crystal has stiff bonds, with phonons up to 3450 cm⁻¹, and where such bonds swing, as in a molecular ion, this method can overstate four-phonon scattering. Without four-phonon scattering, whose calculated rates are unsure once they are so high, the mean width would be 7.4%. The fitted force constants give no imaginary phonon.", "Much of the heat would pass by tunnelling between modes, which this method overestimates in a crystal of weakly bound layers, chains or molecules. The solution itself came to 2.78 W/(m K), as a mean over directions. That and the figures below may be far off, and count as no values. In our tests, crystals that were too anharmonic mostly came out at 0.4 to 0.9 times their measured conductivities, but CuI at 4 times. The force constants were fitted to the forces in 36 randomly displaced supercells, with Born charges found by perturbation theory with r²SCAN.", "By direction, the solution came to 2.63 W/(m K) in the plane of a and b, and 3.09 along c. The lowest isn't settled, since much of it is tunnelling between modes, which this method overestimates across weakly bound layers or chains.", "The heat capacity is 2.81 MJ/(m³ K). In displacements as large as classical thermal motion's, the cubic forces are 23% of the harmonic ones. The strongest bonds set that figure, which says little of a loosely held atom. Over all the modes, most of which carry little heat, the phonons' widths are on average 46.3% of their frequencies, and would be 7.4% without four-phonon scattering. Four-phonon collisions make 54% of the scattering of those that carry the heat.", "Half of the heat is carried by phonons below 28 cm⁻¹, and nine tenths below 217, in a spectrum that reaches 3450 and whose widest gap runs from 1703 to 3297. Half is carried by free paths of over 2.0 nm, in modes that hold 0.40% of the heat capacity. Half is carried by phonons that are faster than 1.6 km/s, and half by those that live longer than 1.5 ps. These medians follow whichever modes still carry the heat, so more scattering can raise them.", "By frequency, in steps of 50 cm⁻¹ from zero, the shares of the heat are 62, 14, 9, 2, 6, 1, 0, 0 and 1%, with 5% above 450. By branch, counted from the lowest at each wavevector, the first 6 carry 21, 25, 12, 1, 1 and 1%, and the other 132 together 39%.", "These are the 8 modes with the largest shares of the heat on this mesh of 125 wavevectors, each with its number of equivalent wavevectors, its frequency, speed and lifetime, and their joint share: branch 3 at q = (1/5, 0, 0), ×4, 28 cm⁻¹, 3.0 km/s, 2.2 ps, 10.6%; branch 2 at q = (1/5, 1/5, 0), ×4, 20 cm⁻¹, 1.7 km/s, 4.3 ps, 6.2%; branch 1 at q = (1/5, 0, 1/5), ×8, 25 cm⁻¹, 1.4 km/s, 2.4 ps, 6.0%; branch 2 at q = (1/5, 0, 1/5), ×8, 25 cm⁻¹, 1.7 km/s, 1.5 ps, 5.1%; branch 2 at q = (1/5, 0, 0), ×4, 17 cm⁻¹, 1.9 km/s, 2.4 ps, 4.7%; branch 1 at q = (0, 0, 1/5), ×2, 20 cm⁻¹, 1.7 km/s, 3.5 ps, 4.1%; branch 2 at q = (0, 0, 1/5), ×2, 20 cm⁻¹, 1.7 km/s, 3.5 ps, 4.1%; branch 1 at q = (1/5, 0, 0), ×4, 14 cm⁻¹, 1.8 km/s, 2.2 ps, 3.8%. The modes nearest Γ also stand for the longer waves that the mesh misses, so their shares, and those of the lowest frequencies, depend on the mesh. The four-phonon rates are sampled at random, so the lifetime and share of a mode that is scattered mostly that way can be far off.", "It would be 8% higher without four-phonon scattering, the same with one isotope of each element, and the same by relaxation times. Tunnelling between modes gives 97% of it, or 2.7 W/(m K), which is left out of the shares of the heat above. In grains of 100 nm, whose walls scatter every phonon, it is 2.78 W/(m K), or 100% as much. That includes 2.7 W/(m K) of tunnelling, which was calculated again with the walls' scattering added to the modes' widths. Of the heat in those grains, tunnelling aside, half is carried below 29 cm⁻¹ and nine tenths below 226, and the lowest three branches carry 57%. Tunnelling isn't calculated again for the mean values without four-phonon scattering and with one isotope of each element, but is held at 2.7 W/(m K).", "By the fitted force constants, the lowest optical mode at Γ is 41 cm⁻¹, moving the atoms mostly perpendicular to c, with 68% of its kinetic energy on Ag, 15% on O and 13% on N; and the lowest mode of the waves that double the cell, at Z, is 33 cm⁻¹, moving the atoms mostly perpendicular to c, with 40% of its kinetic energy on Ag, 38% on O and 10% on N. Under 40 cm⁻¹ the fit can be off by tens of cm⁻¹, and can hide a weak instability. A mode can be low because its atoms are heavy, so these shares needn't show which atom is held most loosely.", "At 600 K its phonons are strongly damped. Heat then also shifts their frequencies, which is left out, and can change the value by a third or more. The widths and the four-phonon share may be too high, and the conductivity too low, since the crystal has stiff bonds, with phonons up to 3450 cm⁻¹, and where such bonds swing, as in a molecular ion, this method can overstate four-phonon scattering. Hydrogen's zero-point motion is large, and its effect on the force constants is left out. In our test, r²SCAN gave LiH 1.5 times its measured conductivity, and NaH 3 times a pressed pellet's.", "A separate calculation of its harmonic spectrum, by frozen waves, found no imaginary mode at its own wavevectors."]}, "run_times": {"this_property": ["Drawing of randomly displaced supercells: 4 s on 4 vCPUs (AMD EPYC).", "r²SCAN+rVV10 single point, 40 runs: from 8 s (138 atoms, 2 k-points) to 47 s (230 atoms, 2×2×2 k-mesh) on 16 vCPUs (AMD EPYC), summing to 11 min.", "r²SCAN DFPT permittivity and Born charges with their ground state (46 atoms, 24 k-points, further k-points of its own for the field's response): 26 s on 16 vCPUs (AMD EPYC).", "phono3py and FourPhonon, phonon Boltzmann transport with three-phonon scattering and randomly sampled four-phonon processes, after a fit of force constants to given forces (46 atoms, 125 three-phonon q-points): 6.7 min on 16 vCPUs (AMD EPYC).", "Together these used 4.8 vCPU-hours."]}}